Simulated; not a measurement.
{"formula": "Sr3NiFe2O9", "space_group": "P-3m1", "property": "orbital make-up of the electronic states", "method": {"name": "r²SCAN+U (U = 2.4 eV on Ni and 2.5 eV on Fe), with Löwdin's projections of the states", "program": "our DFT code", "known_error": "In our tests on eleven compounds of Cr to Ni, VASP's U, which acts on other orbitals than our DFT code's, gave the d states 1 to 9 points more of the valence edge, in one made the lowest empty state another band's, and moved the d states' centre up by up to 0.4 eV and the anion's p down by up to 0.6 in the five where those were compared, while another choice of orbitals often changes a share by 10 to 60% of itself."}, "notes": ["Our DFT code projects the states on free atoms' orbitals, made orthogonal by Löwdin's method, and our own script averages over energy, so counts and shares are approximate.", "A shell's centre is the mean energy of the middle 80% of its filled states, over all its element's atoms, and its marks are the means around their 10% and 90% points. Its count includes its share of the bonds, so a formally empty shell has one too.", "What a shell has below the lowest energy that is counted, as in the 2s bands of N, O and F, is left out, so its count can be short.", "Energies are from the Fermi level, and states are counted down to −12 eV. A shell may have gaps between its marks, so its centre is a mean and needn't be a level. Weight in a distant band can pull a mark far out, and the centre too.", "The U lowers the filled states of the shell that it acts on and raises the empty ones, so these figures depend on its size.", "Densities of states are of both spins, and are converged to about 5%, except beside narrow peaks and in dips. Those at the Fermi level are averaged over about 0.1 eV, so beside a steep edge they take in its tail.", "The rest of the states lies in shells that aren't named, such as most elements' outer s, or in no orbital, as between the atoms. Most metals' empty p shells aren't projected on, so their neighbours' counts and shares take in part of that weight.", "The empty d shell of Sr is projected on for the shares, and not for the counts.", "The d shell of Sr is wide enough to take in part of the neighbours' states, so its weight at the Fermi level can be too high.", "The remaining notes are on the crystal's structure and ground state.", "r²SCAN+U can choose the wrong magnetic order, or give one to a crystal that really has none."], "caution": "The crystal's structure or ground state is in some doubt; see the notes after the results.", "values": {"filled_shells": {"Ni 3d": {"electrons_per_atom": 8.0, "centre_eV": -3.61, "lower_mark_eV": -5.4, "upper_mark_eV": -1.0}, "Fe 3d": {"electrons_per_atom": 5.6, "centre_eV": -5.75, "lower_mark_eV": -7.0, "upper_mark_eV": -2.1}, "O 2p": {"electrons_per_atom": 5.1, "centre_eV": -2.35, "lower_mark_eV": -5.4, "upper_mark_eV": -0.5}}, "states_at_the_fermi_level_per_eV_per_atom": 0.22, "mean_states_per_eV_per_atom_in_ranges_from_the_fermi_level": {"−1.5 to 0 eV": 0.92, "−0.3 to 0 eV": 0.4, "0 to 0.3 eV": 0.14, "0 to 1.5 eV": 0.11}, "shares_at_the_fermi_level_percent": {"O 2p": 91, "Fe 3d": 4, "Ni 3d": 2, "Sr 4d": 1, "the rest": 2}, "states_at_the_fermi_level_per_eV_per_atom_of_its_element": {"Sr 4d": 0.013, "Ni 3d": 0.065, "Fe 3d": 0.064, "O 2p": 0.34}}, "structure": {"cell": {"a": 5.413, "c": 6.642}, "sites": [["Sr", "1a", 0, 0, 0], ["Sr", "2d", "1/3", "2/3", 0.3346], ["Ni", "1b", 0, 0, 0.5], ["Fe", "2d", "1/3", "2/3", 0.8299], ["O", "3e", 0.5, 0, 0], ["O", "6i", 0.1694, 0.8306, 0.6711]], "relaxed_in": "r²SCAN+U (U = 2.4 eV on Ni and 2.5 eV on Fe)", "starting_structure": "a calculated one from the Alexandria database"}, "ground_state": {"method": "r²SCAN+U", "program": "our DFT code", "energy_above_hull_meV_per_atom": 34, "magnetic_order": "ferromagnetic"}, "notes_on_the_results": {"notes": ["Within 1.5 eV of the Fermi level the density of states, per eV and atom and averaged over about 0.1 eV, is highest (1.20) at −1.10 eV. It stays above half of that from −2.33 to −0.28 eV, which reaches beyond those 1.5 eV. Within 1.5 eV of the Fermi level it is lowest (0.090) at +0.55 eV.", "The remaining notes are on the crystal's structure and ground state.", "The electrons with a U may settle in several states, and this is the lowest that a search found in this cell.", "The crystal comes out as a metal with its U, which suits insulators: a U favours moments, and an order of charges or orbitals that would open a gap can be missed."]}, "run_times": {"this_property": ["Our DFT code, r²SCAN+U single point with density of states, 2 runs (15 atoms, 384 k-points, 1,960-point k-mesh for the density of states, spin-polarised): 52 to 61 s each on 16 vCPUs (AMD EPYC).", "Of these, the runs added for the analysis of the shells (methods run: r²SCAN+U) used 14 vCPU-minutes.", "Of these, the runs added for the analysis of the Fermi level (methods run: r²SCAN+U) used 16 vCPU-minutes.", "A calculation may also rest on runs that weren't added for it."]}}